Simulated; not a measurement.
{"formula": "CaCe(BO3)2", "space_group": "R-3", "property": "spin–orbit splittings at the band edges", "method": {"name": "r²SCAN with spin–orbit coupling", "program": "dft", "known_error": "In our tests on 11 semiconductors with no atom heavier than tellurium, r²SCAN's split-off energies were typically 5% under the measured ones (in Carrier and Wei, arXiv:cond-mat/0403409), while its gaps are usually too narrow, and its spin splittings have had only one test against measurement (Sakano et al., arXiv:1205.3005)."}, "notes": ["The bands, and so the gap, were made self-consistent with spin–orbit coupling, with no atom moved.", "The crystal has an inversion, which with time reversal keeps every level twofold, so no band's spins are split.", "Coordinates of k are in the reciprocal axes of the conventional cell.", "The remaining notes are on the crystal's structure and ground state.", "The gap in r²SCAN is typically 20 to 30% too narrow, by our tests."], "values": {"r²SCAN_gap_without_the_coupling_eV": 2.02, "r²SCAN_gap_with_the_coupling_eV": 1.94, "valence_top_at": "Γ", "conduction_bottom_at": "near k = (0.62, −0.29, 0.54)", "valence_spin_splitting_meV": 0, "valence_spin_splitting_coefficient_α_eV_Å": 0, "conduction_spin_splitting_meV": 0, "conduction_spin_splitting_coefficient_α_eV_Å": 0}, "structure": {"cell": {"a": 5.027, "c": 16.92}, "sites": [["Ca", "3a", 0, 0, 0], ["Ce", "3b", 0, 0, 0.5], ["B", "6c", 0, 0, 0.248], ["O", "18f", 0.0094, 0.2786, 0.2476]], "relaxed_in": "r²SCAN", "starting_structure": "a calculated one from the Alexandria database"}, "ground_state": {"method": "r²SCAN", "program": "dft", "energy_above_hull_meV_per_atom": 55, "magnetic_order": "none"}, "notes_on_the_results": {"notes": ["Without the coupling, neither edge is a threefold level that lies clear of the other bands, so no split-off energy is given."]}, "run_times": {"this_property": ["r²SCAN+SOC single point with band energies (10 atoms, 81 k-points, with a search for the band edges over many further k-points): 9 s on 16 vCPUs (Intel Xeon)."]}}